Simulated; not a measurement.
{"formula": "CaAg2Sn3", "space_group": "Immm", "property": "electric field gradients and quadrupole couplings", "method": {"name": "r²SCAN", "program": "dft", "known_error": "In our tests on 74 crystals, 83 quadrupole couplings of various elements lay typically 10% from the measured ones, and within 25% four times in five, though small ones can be far off."}, "notes": ["The gradients are for atoms at rest. Vzz is the tensor's principal value of largest size. A coupling is the size of eQVzz/h, for the isotope's tabulated quadrupole moment Q (Stone, IAEA, INDC(NDS)-0833, 2021). A site's number counts its element's sites in the structure's order.", "Spin–orbit coupling is left out, which can move the gradients at and beside Sn. In our tests it moved some heavy elements' by next to nothing, and Bi's in Bi₂Se₃ by over half.", "The remaining notes are on the crystal's structure and ground state.", "r²SCAN puts grey tin, the reference for Sn, about 0.1 eV per atom too far below white tin, the metal (against the real difference in Mehl et al., arXiv:2010.07168). So a metal's formation energy can be about 0.1 eV too high for each Sn atom, as our fit to measured intermetallics also finds, with a wide scatter. That changes its energy above the hull only where elemental Sn is a competing phase."], "caution": "Some of these results are doubtful; see the notes after them.", "values": {"sites": {"Ca": {"Vzz_1e21_V_per_m2": 1.27, "asymmetry": 0.32, "Vzz_axis": "along b", "isotope": "43Ca", "quadrupole_coupling_size_MHz": 1.25, "highest_NQR_line_MHz": 0.265}, "Ag1": {"Vzz_1e21_V_per_m2": -6.69, "asymmetry": 0.36}, "Ag2": {"Vzz_1e21_V_per_m2": 2.26, "asymmetry": 0.68}, "Sn1": {"Vzz_1e21_V_per_m2": 9.71, "asymmetry": 0.99}, "Sn2": {"Vzz_1e21_V_per_m2": -15.0, "asymmetry": 0.8}}}, "structure": {"cell": {"a": 4.568, "b": 8.916, "c": 14.403}, "sites": [["Ca", "4i", 0, 0, 0.3696], ["Ag", "4g", 0, 0.3464, 0], ["Ag", "4j", 0.5, 0, 0.1921], ["Sn", "4h", 0, 0.3387, 0.5], ["Sn", "8l", 0, 0.215, 0.1789]], "relaxed_in": "r²SCAN", "starting_structure": "a calculated one from the Alexandria database"}, "ground_state": {"method": "r²SCAN", "program": "dft", "energy_above_hull_meV_per_atom": 111, "magnetic_order": "none"}, "notes_on_the_results": {"notes": ["At Ag1, Ag2, Sn1 and Sn2, a coarser mesh of k-points may change the gradient by up to a quarter, or by 0.04 × 10²¹ V/m² where it is small.", "Where the asymmetry is near 1, Vzz's sign and axis say little."]}, "run_times": {"this_property": ["r²SCAN single point with electric field gradients, 2 runs (12 atoms): 12 s (324 k-points) and 18 s (675 k-points) on 16 vCPUs (Intel Xeon)."]}}